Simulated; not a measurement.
{"formula": "SnGe2Te2Se", "space_group": "Cmc2_1", "property": "spin–orbit splittings at the band edges", "method": {"name": "r²SCAN with spin–orbit coupling", "program": "dft", "known_error": "In our tests on 11 semiconductors with no atom heavier than tellurium, r²SCAN's split-off energies were typically 5% under the measured ones (in Carrier and Wei, arXiv:cond-mat/0403409), while its gaps are usually too narrow, and its spin splittings have had only one test against measurement (Sakano et al., arXiv:1205.3005)."}, "notes": ["The bands, and so the gap, were made self-consistent with spin–orbit coupling, with no atom moved.", "Coordinates of k are in the reciprocal axes of the conventional cell."], "caution": "The crystal's structure or ground state is in some doubt; see the notes after the results.", "structure": {"cell": {"a": 11.629, "b": 11.333, "c": 6.115}, "sites": [["Sn", "4a", 0, 0.1656, 0], ["Ge", "8b", 0.1623, 0.3202, 0.4842], ["Te", "8b", 0.1735, 0.3507, 0.9551], ["Se", "4a", 0, 0.1726, 0.466]], "relaxed_in": "r²SCAN+rVV10", "starting_structure": "a calculated one from the Alexandria database"}, "values": {"r²SCAN_gap_without_the_coupling_eV": 0.51, "r²SCAN_gap_with_the_coupling_eV": 0.48, "valence_top_at": "near k = (0.58, 0, 0)", "conduction_bottom_at": "near k = (0.94, 0, 0)", "valence_spin_splitting_meV": 12, "conduction_spin_splitting_meV": 1}, "ground_state": {"method": "r²SCAN+rVV10", "program": "dft", "energy_above_hull_meV_per_atom": 147, "magnetic_order": "none"}, "notes_on_the_results": {"notes": ["Without the coupling, neither edge is a threefold level that lies clear of the other bands, so no split-off energy is given.", "Spins at the valence edge: the band's two branches lie 12 meV apart, with their spins along [0 1 0]. The edge is a valley away from the k-points at which time reversal makes them meet, so it has no linear coefficient. Of such points the band comes nearest to the edge at the zone-boundary point k = (1, 0, 0), 246 meV lower, near which its branches part by 2αk, with α of 0.53 eV Å along [0 1 0] and next to nothing across it.", "Spins at the conduction edge: the band's two branches lie 1.3 meV apart. The edge lies 0.034 Å⁻¹ from the zone-boundary point k = (1, 0, 0), where time reversal makes them meet, and 6.9 meV lower than the band there. That is more than the splitting, so the edge has been moved by something else, and no linear coefficient describes it. Close to that point the band's branches part by 2αk, with α of 0.05 eV Å along [1 0 0] and next to nothing across it, which doesn't count as the edge's.", "The remaining notes are on the crystal's structure and ground state.", "In r²SCAN+rVV10, a gap as narrow as this crystal's is often half the real one, or less."]}, "run_times": {"this_property": ["r²SCAN single point, 2 runs (12 atoms): 12 s (24 k-points) and 28 s (96 k-points) on 4 vCPUs (AMD EPYC).", "r²SCAN single point with band energies, 3 runs (12 atoms, 54 k-points): from 14 s (bands at 49 k-points) to 20 s (bands at 86 k-points) on 16 vCPUs (AMD EPYC), summing to 50 s.", "r²SCAN+SOC single point with band energies (12 atoms, 48 k-points, with a search for the band edges over many further k-points): 81 s on 16 vCPUs (AMD EPYC).", "Together these used 38 vCPU-minutes."]}}